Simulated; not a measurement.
{"title": "Further dissociation, on bare Si(100), with buckled dimers (p(2×2)): first HfCl₄ dissociates at its bond to Cl; and in this step the fragment gives Cl to the face", "sort": "further dissociation", "process": "Steps of this sort occur in chemical vapour and atomic layer deposition. These molecules and this surface are one of many combinations that were calculated for comparison, and need not be a working process.", "equation": "HfCl₃* → HfCl₂* + Cl*", "notation": "A star marks what is bound to the surface.", "surface": "bare Si(100), with buckled dimers (p(2×2)), carrying the product of HfCl₄ → HfCl₃* + Cl*. Its Hf atom is bonded to two Si of the face's own", "molecules": ["HfCl₄, hafnium tetrachloride"], "series": [{"series": "on several surfaces: first HfCl₄ dissociates at its bond to Cl; and in this step the fragment gives Cl to the face", "what_changes": "the surface", "here": "bare Si(100), with buckled dimers (p(2×2))"}, {"series": "on bare Si(100), with buckled dimers (p(2×2)): first MCl₄ dissociates at its bond to Cl; and in this step the fragment gives Cl to the face", "what_changes": "the central atom M", "here": "Hf"}, {"series": "on bare Si(100), with buckled dimers (p(2×2)): first HfL₄ dissociates at its bond to L; and in this step the fragment gives L to the face", "what_changes": "the ligand L", "here": "Cl"}, {"series": "on bare Si(100), with buckled dimers (p(2×2)): HfCl₄ loses one Cl after another, the first as it arrives from the gas", "what_changes": "the number of ligands already lost", "here": 1}], "method": {"slab": "The slab was cut from the bulk crystal, with 7 atomic layers and an H-capped back. The lowest 2 layers and their H are held. The cell has r²SCAN+rVV10's own lattice constants. The p(2×2) buckling stands in for the real face's closely related c(4×2). For this record DFT relaxed all but the 32 held atoms of the slab's 77 (HfSi₅₆H₁₆Cl₄), in a periodic cell of 10.87 by 10.87 Å at 90° (1.18 nm²) that is 25 Å high.", "dft": "Plane-wave PAW DFT in our DFT code, with a cutoff of 510 eV (around which the plane waves fade out), a 2×2 mesh of k-points shifted from Γ by 0.5 and 0.5 of a step, Gaussian smearing of 0.01 eV and a dipole correction. Structures were converged on r²SCAN+rVV10's own forces, to 0.03 eV/Å unless a doubt says otherwise, by our optimiser, in which a learned potential only chooses the next point. Each energy is then a single point with a search for lower electronic states, magnetic ones included. The values in HSE06-D3(BJ), rev-vdW-DF2 and RPBE are such single points on r²SCAN+rVV10's structures, and not those methods' own minima or saddles. RPBE has no dispersion term, so can put a state that dispersion binds, as it does a large adsorbed molecule, far too high.", "search": "Paths were searched with the potential PET-MAD (PET-MAD-S 1.6, learned from r²SCAN without spin), with D3(BJ) added. From 9 choices of reacting atoms it relaxed 218 poses with the bonds half made, tried to climb from 32 of them to saddles, and drove the bonds from 20 other starts, and found 21 paths, repeats included. A second learned potential made 146 further searches for saddles. 7 of the lowest paths were then tried in DFT. The record gives one that runs downhill from the gas if there is one, and otherwise the lowest, preferring those without side reactions. A lower path, or another reaction altogether, may exist.", "zero_point_terms": "They are harmonic, from the vibrations of 14 atoms at and around the reacting bonds, with all the others held. Each is for r²SCAN+rVV10's own states, and needn't suit a method whose value is between others.", "warnings": "The optimiser's points go through the program's interface for dynamics, which can warn of a trajectory's energy whenever the search jumps to an unrelated structure. A real change of electronic state at a given structure shows against its single point, and is then listed as a doubt."}, "known_errors": ["This sort of step hasn't been checked against measurements. Where 17 of our saddles' energies from the gas were set against experiments, mostly for small molecules on silicon and metals, r²SCAN+rVV10 was off by 0.38 eV on average (70% of their mean size), and too low in 16. On the same structures the error was 0.30 eV (55%) in rev-vdW-DF2, 0.28 eV (51%) in RPBE.", "In 97 random steps of this kind, searched with one potential, a second search with twice the tries found a path more than 0.1 eV lower, or one with no barrier, in 16, where barriers averaged 0.9 eV. Three slower ones hadn't ended, and neither search can find a mechanism that wasn't among its routes.", "On our structures, mostly of non-metals, VASP's single points repeated 133 of r²SCAN+rVV10's barriers to 0.008 eV on average (1% of their mean size), and 159 reaction energies to 0.012 eV (1%). A finer k-mesh moved such values by under 0.01 eV on average (under 1%), and by 0.17 eV at most.", "Energies are electronic ones, extrapolated to no smearing, with no zero-point, thermal or entropy terms and no spin–orbit coupling. They hold for this slab and coverage, and the slab's size wasn't varied for this case."], "doubts": ["Some of these results are doubtful; see the notes after them."], "reacting_bonds": {"site_and_mechanism": "towards a Si atom bonded to three Si, with the Hf brought to a Si atom bonded to three Si (as the search began, since a pair that it drew together doesn't meet on the path)", "bonds_to_form": ["Cl76–Si54"], "bonds_to_break": ["Hf73–Cl76"], "pairs_that_the_search_drew_together": ["Hf73–Si53"], "bonds_free_to_break_or_stay": ["Si53–Si50"]}, "outcome": "No barrier was found along this path. DFT followed it downhill to the reacted state. It starts 0.01 eV above the surface before the step. That took a rough scan of the bonds' lengths out of a shallow minimum, which rose by no more than 0.04 eV.", "values": [{"quantity": "barrier from the path's start to its end", "definition": "No saddle was found, in r²SCAN+rVV10. The other methods didn't test that.", "eV": {"r²SCAN+rVV10": 0.0}}, {"quantity": "reaction energy", "definition": "The energy of the path's end less that of the surface before the step. It's negative where the step releases energy. The product is the minimum in which this path ends, and may not be the lowest.", "eV": {"r²SCAN+rVV10": -0.21, "HSE06-D3(BJ)": -0.18, "rev-vdW-DF2": -0.14, "RPBE": -0.13}, "agreement": "The slab's 3 methods with dispersion agree on the sign, and span 0.07 eV, or 33% of r²SCAN+rVV10's value. RPBE, without dispersion, has the same sign as r²SCAN+rVV10.", "zero_point_term_to_add_eV": {"r²SCAN+rVV10": 0.02}}, {"quantity": "reaction energy to the lowest product found", "definition": "The same equation's energy, to the lowest product of a separate search over sites and conformers, which a learned potential proposed and DFT relaxed. No path to that product was calculated. This case's series take this value. Its route or site, before it relaxed: towards a Si atom bonded to three Si, with the Hf brought to a Si atom bonded to three Si. In it Si50 is bonded to Si53, Si42, Si41 and Hf73; Si53 is bonded to Si45, Si44 and Si50; Si56 is bonded to Cl76, Si48, Si47 and Si51; Hf73 is bonded to Cl74, Cl77, Si49, Si50 and Si41; Cl76 is bonded to Si56.", "eV": {"r²SCAN+rVV10": -0.36, "HSE06-D3(BJ)": -0.3, "rev-vdW-DF2": -0.29, "RPBE": -0.33}, "agreement": "The slab's 3 methods with dispersion agree on the sign, and span 0.07 eV, or 19% of r²SCAN+rVV10's value. RPBE, without dispersion, has the same sign as r²SCAN+rVV10."}], "notes": ["HSE06-D3(BJ)'s values are less sure, since the program warned of the surface before the step and the path's end (dispersion reference change)."], "states": {"about": "All of these are r²SCAN+rVV10's, unless a key names another method. An atom's number is its place in the cell, and a bonded neighbour is any atom within about 1.3 times the sum of the covalent radii, which at a saddle can be a mere contact. Energies count from the surface before the step, with any arriving gas far away. Bader's charges are left out where their basins were doubtful, and on a slab with covalent bonds between like atoms, where their signs can mislead. Löwdin's are on another scale, and are too positive by the electrons that their orbitals miss, as their mean shows. A slab's gap and edges are those of the whole thin slab at its k-points, surface states and underside included, so they aren't the material's own. Those points omit Γ, so they can overstate even the slab's gap, and serve only to compare states. The dipole is the whole cell's, and is positive where its positive end is on top.", "in_order": [{"state": "the surface before the step", "is": "a minimum", "energy_eV": 0.0, "lengths_Å": {"Cl76–Si54": 3.84, "Hf73–Cl76": 2.33, "Hf73–Si53": 4.67, "Si53–Si50": 2.33}, "bonded_neighbours_Å": {"Si50": "Si53 2.33, Si42 2.37, Si41 2.40, Hf73 2.94", "Si53": "Si45 2.31, Si44 2.32, Si50 2.33", "Si54": "Si55 2.33, Si45 2.37, Si46 2.38", "Hf73": "Cl74 2.30, Cl76 2.33, Cl77 2.38, Si49 2.73, Si50 2.94, Si41 3.35", "Cl76": "Hf73 2.33"}, "loewdin_charges_e": {"Si50": -0.19, "Si53": 0.26, "Si54": -0.07, "Hf73": 1.04, "Cl76": -0.24, "mean of all atoms": 0.04}, "gap_eV": {"r²SCAN+rVV10": 0.58, "HSE06-D3(BJ)": 0.93}, "band_edges_from_the_vacuum_eV": {"r²SCAN+rVV10": {"highest_filled": -5.79, "lowest_empty": -5.22}, "HSE06-D3(BJ)": {"highest_filled": -6.0, "lowest_empty": -5.08}}, "dipole_e_Å": -0.54}, {"state": "the path's start", "is": "a minimum", "energy_eV": 0.01, "lengths_Å": {"Cl76–Si54": 3.22, "Hf73–Cl76": 2.39, "Hf73–Si53": 4.61, "Si53–Si50": 2.32}}, {"state": "the path's end", "is": "a minimum", "energy_eV": -0.21, "lengths_Å": {"Cl76–Si54": 2.09, "Hf73–Cl76": 4.61, "Hf73–Si53": 4.04, "Si53–Si50": 2.34}, "bonded_neighbours_Å": {"Si50": "Si53 2.34, Si42 2.37, Si41 2.43, Hf73 2.60", "Si53": "Si45 2.29, Si44 2.30, Si50 2.34", "Si54": "Cl76 2.09, Si45 2.38, Si46 2.39, Si55 2.41", "Hf73": "Cl74 2.29, Cl77 2.30, Si50 2.60, Si49 2.64, Si41 2.97", "Cl76": "Si54 2.09"}, "loewdin_charges_e": {"Si50": -0.15, "Si53": 0.28, "Si54": 0.39, "Hf73": 0.94, "Cl76": -0.24, "mean of all atoms": 0.04}, "gap_eV": {"r²SCAN+rVV10": 0.31, "HSE06-D3(BJ)": 0.6}, "dipole_e_Å": -0.42}]}, "structures": {"about": "Positions in Å of the reacting groups and the atoms that hold them, with the vacuum along +z. The slab is periodic in its plane, so two bonded atoms may be printed a cell apart. The minima and saddles are r²SCAN+rVV10's.", "the path's start": "Si41 4.15 6.70 13.63; Si42 6.87 9.46 13.85; Si44 6.70 4.07 13.67; Si45 9.46 6.87 13.73; Si46 12.14 9.61 13.67; Si49 3.21 5.04 15.06; Si50 5.81 7.70 15.07; Si53 7.40 6.12 14.46; Si54 10.08 8.97 14.54; Si55 8.52 10.53 15.21; Hf73 3.48 7.29 16.60; Cl74 4.17 6.63 18.67; Cl76 11.97 7.32 16.56; Cl77 3.56 9.70 16.42", "the path's end": "Si41 4.15 6.70 13.66; Si42 6.96 9.57 13.75; Si44 6.70 4.05 13.69; Si45 9.48 6.94 13.67; Si46 12.07 9.53 13.80; Si49 3.15 5.01 15.07; Si50 5.93 7.77 14.90; Si53 7.48 6.09 14.41; Si54 10.14 8.80 14.99; Si55 8.50 10.53 15.27; Hf73 4.20 6.88 16.62; Cl74 5.26 5.95 18.43; Cl76 10.59 7.94 16.84; Cl77 3.00 8.79 17.07"}, "notes_on_the_results": {"doubts": ["The program warned of the lowest product in HSE06-D3(BJ) (dispersion reference change)."]}, "run_times": ["search for the lowest product with the learned potential PET-MAD and D3(BJ), 2 runs (77 atoms): 211 to 302 s each on 16 vCPUs (AMD EPYC).", "first guesses at the step's saddles with the learned potential PET-MAD and D3(BJ), 2 runs (77 atoms): 238 to 389 s each on 16 vCPUs (AMD EPYC).", "relaxations with a learned potential, and not DFT, 2 runs (77 atoms): 22 to 36 s each on one shared H100.", "checks of the proposed structures with the learned potential PET-MAD and D3(BJ), 3 runs (77 atoms): 24 to 102 s each on 8 vCPUs (AMD EPYC, Intel Xeon).", "r²SCAN+rVV10 relaxation in our DFT code, with the learned potential PET-MAD choosing the steps, 11 runs (72 to 77 atoms): 36 to 1,197 s each on 16 vCPUs (AMD EPYC, AMD EPYC 9R45, Intel Xeon).", "r²SCAN+rVV10 single point in our DFT code, with a search for lower electronic states, 13 runs (72 to 77 atoms): 59 to 1,017 s each on 16 vCPUs (AMD EPYC, AMD EPYC 9755, Intel Xeon, Intel Xeon 6975P-C).", "r²SCAN+rVV10 relaxation of a molecule in our DFT code, with the learned potential PET-MAD choosing the steps (5 atoms): 16 s on 8 vCPUs (AMD EPYC).", "r²SCAN+rVV10 single point of a molecule in our DFT code, with a search for lower electronic states (5 atoms): 28 s on 8 vCPUs (AMD EPYC).", "search for the step's paths with the learned potential PET-MAD and D3(BJ) (77 atoms): 2,050 s on 16 vCPUs (AMD EPYC).", "searches for saddles and their ends with a learned potential, and not DFT, 3 runs (77 atoms): 21 to 179 s each on one shared H100.", "turning groups about their bonds, with no energies: 2 s on 4 vCPUs (AMD EPYC).", "r²SCAN+rVV10 search for saddles and their ends in our DFT code, with the learned potential PET-MAD choosing the steps (77 atoms): 3,460 s on 16 vCPUs (Intel Xeon).", "rev-vdW-DF2 single point in our DFT code, with a search for lower electronic states, 3 runs (77 atoms): 69 to 186 s each on 16 vCPUs (AMD EPYC, Intel Xeon).", "RPBE single point in our DFT code, with a search for lower electronic states, 3 runs (77 atoms): 61 to 170 s each on 16 vCPUs (Intel Xeon).", "HSE06-D3(BJ) single point in our DFT code, with a search for lower electronic states, 3 runs (77 atoms): 263 to 564 s each on 16 vCPUs (AMD EPYC, Intel Xeon).", "r²SCAN+rVV10 force constants by finite differences in our DFT code, 2 runs (77 atoms): 740 to 889 s each on 16 vCPUs (Intel Xeon)."]}